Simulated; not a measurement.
{"formula": "Ag3BeF5", "space_group": "I4/mcm", "property": "orbital make-up of the electronic states", "method": {"name": "r²SCAN, with Löwdin's projections of the states", "program": "our DFT code", "known_error": "In our tests on 61 crystals, our DFT code and VASP agreed within 0.05 eV on a centre and 1 point on a share nine times in ten, but another choice of orbitals often changes a share by 10 to 60% of itself, and typically moves a centre by 0.1 eV, or by 0.3 for an early metal's d and 0.7 for a metal's p."}, "notes": ["Our DFT code projects the states on free atoms' orbitals, made orthogonal by Löwdin's method, and our own script averages over energy, so counts and shares are approximate.", "A shell's centre is the mean energy of the middle 80% of its filled states, over all its element's atoms, and its marks are the means around their 10% and 90% points. Its count includes its share of the bonds, so a formally empty shell has one too.", "What a shell has below the lowest energy that is counted, as in the 2s bands of N, O and F, is left out, so its count can be short.", "Energies are from the valence-band top, and states are counted down to −12 eV. A shell may have gaps between its marks, so its centre is a mean and needn't be a level. Weight in a distant band can pull a mark far out, and the centre too.", "The shares of the highest filled and the lowest empty state are means over any states that are degenerate with them. Those within 0.3 eV can differ, since a flatter band nearby can outweigh that state.", "The remaining notes are on the crystal's structure and ground state.", "r²SCAN puts Cu's and Ag's filled d levels too high, so such a compound's gap is typically 1 to 2 eV too narrow, and can close."], "caution": "Some of these results are doubtful; see the notes after them.", "structure": {"cell": {"a": 6.375, "c": 11.058}, "sites": [["Ag", "4a", 0, 0, 0.25], ["Ag", "8h", 0.1643, 0.6643, 0], ["Be", "4b", 0, 0.5, 0.25], ["F", "4c", 0, 0, 0], ["F", "16l", 0.1377, 0.6377, 0.3338]], "relaxed_in": "r²SCAN", "starting_structure": "a calculated one from the Alexandria database"}, "values": {"filled_shells": {"Ag 4d": {"electrons_per_atom": 9.9, "centre_eV": -1.04, "lower_mark_eV": -2.8, "upper_mark_eV": -0.5}, "F 2p": {"electrons_per_atom": 5.7, "centre_eV": -4.19, "lower_mark_eV": -5.8, "upper_mark_eV": -1.9}}, "shares_within_0.3_eV_of_the_valence_band_top_percent": {"Ag 4d": 75, "F 2p": 23, "the rest": 2}, "shares_within_0.3_eV_of_the_conduction_band_bottom_percent": {"F 2p": 4, "Ag 4d": 2, "the rest": 94}, "shares_of_the_highest_filled_state_percent": {"Ag 4d": 73, "F 2p": 25, "the rest": 2}, "shares_of_the_lowest_empty_state_percent": {"Ag 4d": 2, "F 2p": 1, "the rest": 97}}, "ground_state": {"method": "r²SCAN", "program": "our DFT code", "energy_above_hull_meV_per_atom": 2, "magnetic_order": "none"}, "notes_on_the_results": {"notes": ["The rest of the states lies in shells that aren't named, such as most elements' outer s, or in no orbital, as between the atoms. At the conduction-band bottom it is so large that the named shells are a poor description. Most metals' empty p shells aren't projected on, so their neighbours' counts and shares take in part of that weight."]}, "run_times": {"this_property": ["Our DFT code, r²SCAN single point with density of states (18 atoms, 5×5×5 k-mesh, 10×10×10 k-mesh for the density of states): 13 s on 16 vCPUs (Intel Xeon)."]}}